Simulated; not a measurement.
{"conductor": "TiSi2 (C54)", "space_group": "Fddd", "grain_boundary": "asymmetric 82° boundary (-1 3 -2)/(-1 0 1)", "guest": "Ti in place of Si", "series": ["Ti in place of Si at the asymmetric 82° boundary (-1 3 -2)/(-1 0 1) of TiSi2 (C54)", "2.48 guests per nm² at the asymmetric 82° boundary (-1 3 -2)/(-1 0 1) of TiSi2 (C54)"], "method_of_the_energies": "Plane-wave PAW DFT in our DFT code, at 0 K, without vibrations or spin–orbit coupling. The periodic cell has 180 atoms, and two boundaries about 16 Å apart, which an inversion makes alike. r²SCAN relaxed its atoms (to 0.015 eV/Å, on a coarser mesh, and without the program's test for saddles) and its third vector. The energies are single points on a mesh of 24 k-points in the whole zone, in a single layer along the normal, with a Gaussian smearing of 0.15 eV extrapolated to none, and with the search for lower electronic states on. Those in PBEsol and RPBE are on r²SCAN's structures, scaled evenly to each method's own bulk volume. The plane waves fade out smoothly around 450 eV in r²SCAN, 450 eV in PBEsol and 450 eV in RPBE. The segregation energy is the mean cost of moving a guest to the boundary from the perfect crystal, so a negative one favours the boundary. In the perfect crystal the guest is the same antisite, which needn't be the way in which the crystal takes up that excess. That cell is fixed, and has 144 sites and 66 k-points. Any of the host's formula units that are gained or lost count at the bulk's energy. The clean boundary has the same cutoffs and k-points.", "method_of_the_resistance": "Landauer transmission at zero bias between two semi-infinite perfect crystals, from plane-wave PAW DFT in our DFT code, in r²SCAN, PBEsol and LAK (the meta-GGA of Lebeda, Aschebrock and Kümmel), all on one structure. The junction's potential comes from a slab of 258 atoms, with about 15 Å or more of each crystal, k-points that span 38 Å or more, a Gaussian smearing of 0.1 eV and no search for lower electronic states. Each crystal's potential comes from a bulk run of its own. The plane waves fade out smoothly around 360 eV in r²SCAN, 330 eV in PBEsol and 570 eV in LAK. The conductance per area, G, is averaged over the electrons' energies at 300 K, with the atoms at rest, and is summed over 62 inequivalent k-points in r²SCAN, on a fixed mesh of 12×10. With G₁ and G₂ the perfect crystals' ballistic conductances, the specific resistance is 1/G − (1/G₁ + 1/G₂)/2, a formula that takes the arriving electrons' directions to be randomised. 1 fΩ m² is 10⁻¹⁵ Ω m². The junction is one boundary of the periodic cell, cut midway to the next on each side, and not relaxed again. The program's second, refined self-consistent run was left out.", "structure_found_by": "The clean boundary is the lowest that r²SCAN relaxed after a search on learned potentials. Each of its repeats was given 2 guests. 4 independent searches, and one more from their best, made 16,014 trials on the learned PET-MAD-XS, many with annealing, that varied the guests' places and the host's atoms. The learned PET-MAD ranked the best, and another learned potential annealed the lowest again. r²SCAN relaxed 8 candidates, and this is the lowest that ended soundly, as the relaxation's mesh ranked them. No larger repeat was tried, and the search kept the boundary to a layer about 10 Å thick. The host could rebuild, so the added resistance includes any change of the host's own form, and the segregation energy any gain that the clean boundary's search had missed. A guest here is one more Ti atom and one Si atom fewer, on no fixed site.", "tests": "For three lone O and C atoms at such boundaries in Ru and Cu, finer meshes at the boundary changed the segregation energy by at most 0.025 eV (2.5%). A finer sum over k-points, with 15 Å of each crystal in place of 11, changed the added resistance by at most 3% of itself. Thicker grains weren't tested with a guest. Without one, grains about 1.7 times as thick changed the resistance by 7% in MoSi2, by 4% in Cu and by under 2% in seven other conductors. On 15 ordered grain boundaries in 11 conductors, 25 Å of each crystal in the slab changed the resistance by at most 0.5%. As a second code, SIESTA with TBtrans repeated 21 of our smaller general boundaries and faults in PBEsol, on the same structures and by the same formula. Of those, 9 had guests, and all were drawn at random. Our DFT code's whole resistance differed from SIESTA's by a median 0.9%, and by at most 19%.", "lab_check": "We found no usable measurement of what a known amount of an impurity adds to a boundary's resistance. On elemental metals' clean boundaries this method missed its lab check, as in earlier studies, since real polycrystals resisted up to several times as much. These energies haven't been compared with measurements.", "geometry": {"chosen": "At random, from the boundaries with unlike planes on the two sides that fit a small periodic cell, are turned by over 15° and lie over 10° from a symmetric one. It stands for a general boundary, but isn't a draw from a real film's.", "lower grain": {"plane": "(-1 3 -2)", "along_x": "[-3 -1 0]"}, "upper grain": {"plane": "(-1 0 1)", "along_x": "[0 -1 0]"}, "disorientation_deg": 82, "that_smallest_equivalent_rotation's_axis_from_the_boundary's_normal_deg": 90, "largest_strain_of_either_grain_in_the_plane_percent": 0.24, "r²SCAN_lattice_constants_A": [4.779, 8.228, 8.521]}, "doubts": ["The added resistance includes any change of the host's own form, which wasn't told apart from the guests' effect."], "guests_per_nm2": 2.48, "Ti_atoms_beyond_the_formula's_per_nm2": 3.7, "segregation_energy_eV": {"r²SCAN": -1.84, "PBEsol": -1.76, "RPBE": -1.66}, "resistance": {"r²SCAN": {"specific_resistance_fOhm_m2": 1.93, "conductance_per_fOhm_m2": 0.2858, "perfect_crystal's_ballistic_conductance_per_fOhm_m2": {"lower grain": 0.629, "upper grain": 0.645}, "percent_of_channels_reflected": {"lower grain": 54.6, "upper grain": 55.7}, "percent_that_must_reflect_for_want_of_a_channel_at_the_same_wavevector_of_this_cell": {"lower grain": 8.0, "upper grain": 10.0}, "change_in_the_resistance_on_every_other_k_point_percent": 0.3}, "PBEsol": {"specific_resistance_fOhm_m2": 1.94, "conductance_per_fOhm_m2": 0.2848, "perfect_crystal's_ballistic_conductance_per_fOhm_m2": {"lower grain": 0.629, "upper grain": 0.645}, "percent_of_channels_reflected": {"lower grain": 54.7, "upper grain": 55.8}, "percent_that_must_reflect_for_want_of_a_channel_at_the_same_wavevector_of_this_cell": {"lower grain": 7.0, "upper grain": 10.0}, "change_in_the_resistance_on_every_other_k_point_percent": 0.5}, "LAK": {"specific_resistance_fOhm_m2": 1.9, "conductance_per_fOhm_m2": 0.2888, "perfect_crystal's_ballistic_conductance_per_fOhm_m2": {"lower grain": 0.634, "upper grain": 0.649}, "percent_of_channels_reflected": {"lower grain": 54.4, "upper grain": 55.5}, "percent_that_must_reflect_for_want_of_a_channel_at_the_same_wavevector_of_this_cell": {"lower grain": 8.0, "upper grain": 10.0}, "change_in_the_resistance_on_every_other_k_point_percent": 0.5}}, "its_range_across_methods_as_percent_of_their_mean": 2.0, "resistivity_that_one_such_boundary_across_a_line_every_10_nm_would_add_uOhm_cm": {"r²SCAN": 19.3, "PBEsol": 19.4, "LAK": 19.0}, "the_clean_boundary": {"r²SCAN_energy_J_m2": 1.03, "specific_resistance_fOhm_m2": {"r²SCAN": 2.01, "PBEsol": 2.01, "LAK": 1.97}}, "added_resistance": {"fOhm_m2": {"r²SCAN": -0.08, "PBEsol": -0.07, "LAK": -0.071}, "as_percent_of_the_clean": {"r²SCAN": -4.0, "PBEsol": -3.5, "LAK": -3.6}, "agreement": "Every method has the resistance fall.", "fOhm_m2_on_every_other_k_point": {"r²SCAN": -0.125, "PBEsol": -0.117, "LAK": -0.113}}, "the_boundary": {"about": "In r²SCAN, against the perfect crystal with as many atoms, so that the excess volume and the changes in pairs include the change of composition. An atom is disturbed if its dozen or so nearest neighbours lie, as a root mean square, over 0.25 Å from their places on either side, where one of the wrong element counts as missing. A guest's neighbours reach to 1.25 times its shortest bond to another element, allowing for the atoms' sizes.", "the_guest_in_the_bulk": {"sort": "in an atom's place", "neighbours_A": [["Si", 2.6], ["Si", 2.6], ["Ti", 2.62], ["Ti", 2.62], ["Si", 2.71], ["Si", 2.71], ["Si", 2.74], ["Ti", 2.77], ["Ti", 2.82], ["Ti", 2.82], ["Si", 3.05], ["Si", 3.05], ["Si", 3.19], ["Si", 3.19]], "Voronoi_volume_A3": 14.4, "Bader_charge_e": 1.01}, "with_the_guests": {"repeat's_area_A2": 80.5, "excess_volume_A3_per_A2": 0.15, "disturbed_atoms_per_nm2": 42.2, "thickness_of_their_layer_A": 8.1, "change_in_pairs_within_2.99_A_per_nm2": {"Si–Si": -16.1, "Si–Ti": -1.2, "Ti–Ti": 8.7}, "shortest_distances_A": {"Si–Si": {"here": 2.41, "in_the_bulk": 2.52}, "Si–Ti": {"here": 2.48, "in_the_bulk": 2.55}, "Ti–Ti": {"here": 2.75, "in_the_bulk": 3.19}}, "roomiest_hole's_distance_to_its_atoms_A": {"here": 1.97, "in_the_bulk": 1.74}}, "clean": {"repeat's_area_A2": 80.5, "excess_volume_A3_per_A2": 0.04, "disturbed_atoms_per_nm2": 29.8, "thickness_of_their_layer_A": 3.9, "change_in_pairs_within_2.99_A_per_nm2": {"Si–Si": 1.2, "Si–Ti": -9.9, "Ti–Ti": 3.7}, "shortest_distances_A": {"Si–Si": {"here": 2.42, "in_the_bulk": 2.52}, "Si–Ti": {"here": 2.44, "in_the_bulk": 2.55}, "Ti–Ti": {"here": 2.93, "in_the_bulk": 3.19}}, "roomiest_hole's_distance_to_its_atoms_A": {"here": 2.03, "in_the_bulk": 1.74}}}, "structure": {"repeat_in_the_plane_A": [[8.2465, 0.0, 0.0], [0.0123, 9.7648, 0.0]], "lower_crystal": {"fills_the_heights_below_A": 0.0, "vectors_A": [[-8.2465, 0.0, 0.0], [-0.0123, -9.7648, 0.0], [-2.0619, -4.3021, 1.0387]], "atoms_A": [["Ti", 4.113, 2.21, -2.596], ["Ti", 6.173, -0.23, -2.598], ["Si", 8.894, -3.237, -3.609], ["Si", 7.565, -2.105, -1.584], ["Si", 7.552, -1.406, -4.701], ["Si", 4.793, 0.945, -0.493]]}, "atoms_between_A": [["Si", 3.47, 8.807, 0.454], ["Si", 5.538, 6.338, 0.462], ["Ti", 0.02, 6.367, 0.481], ["Ti", 6.197, 8.804, 0.492], ["Si", 0.695, 8.815, 0.501], ["Si", 2.745, 6.388, 0.516], ["Si", 3.455, 2.101, 1.55], ["Ti", 6.179, 2.129, 1.593], ["Si", 1.397, 4.553, 1.607], ["Ti", 4.13, 4.553, 1.613], ["Si", 0.688, 2.137, 1.614], ["Si", 6.877, 4.577, 1.634], ["Si", 7.589, 0.227, 2.475], ["Si", 1.438, 7.489, 2.524], ["Ti", 4.172, 7.503, 2.535], ["Ti", 2.068, 0.209, 2.563], ["Si", 4.793, 0.21, 2.573], ["Si", 6.874, 7.518, 2.577], ["Si", 7.582, 3.304, 3.669], ["Ti", 2.091, 3.306, 3.7], ["Si", 5.526, 5.679, 3.712], ["Si", 4.792, 3.275, 3.725], ["Ti", 0.02, 5.734, 3.781], ["Si", 2.68, 5.858, 3.912], ["Ti", 0.086, 8.706, 4.476], ["Ti", 6.21, 1.347, 4.556], ["Si", 5.577, 8.634, 4.565], ["Si", 3.453, 1.291, 4.6], ["Si", 2.777, 8.573, 4.6], ["Si", 0.71, 1.389, 4.619], ["Si", 3.42, 4.412, 5.774], ["Ti", 6.168, 4.435, 5.851], ["Ti", 4.303, 6.834, 5.927], ["Si", 7.001, 7.057, 5.95], ["Si", 0.684, 4.523, 6.102], ["Ti", 1.501, 7.058, 6.284], ["Si", 6.945, 9.704, 6.526], ["Si", 7.6, 2.392, 6.553], ["Si", 1.296, 9.645, 6.587], ["Si", 4.829, 2.367, 6.641], ["Ti", 4.162, 9.634, 6.668], ["Ti", 2.093, 2.373, 6.758], ["Ti", 2.384, 5.25, 8.163], ["Si", 5.193, 5.686, 8.269], ["Si", 3.501, 7.655, 8.305], ["Ti", 7.859, 5.844, 8.349], ["Ti", 6.192, 8.166, 8.442], ["Si", 0.63, 8.206, 8.539], ["Si", 2.636, 0.688, 8.554], ["Si", 5.594, 0.887, 8.563], ["Si", 0.515, 3.441, 8.568], ["Ti", 8.203, 0.962, 8.587], ["Si", 3.656, 3.131, 8.598], ["Ti", 6.22, 3.345, 8.621], ["Ti", 4.081, 9.433, 10.39], ["Ti", 2.034, 2.216, 10.475], ["Ti", 2.075, 7.09, 10.501], ["Si", 4.847, 7.019, 10.51], ["Si", 1.32, 9.5, 10.549], ["Si", 7.501, 7.08, 10.566], ["Si", 6.902, 9.504, 10.566], ["Ti", 4.124, 4.603, 10.571], ["Si", 1.368, 4.697, 10.578], ["Si", 4.833, 2.132, 10.597], ["Si", 6.884, 4.666, 10.611], ["Si", 7.475, 2.203, 10.634], ["Si", 3.377, 0.989, 12.58], ["Si", 2.757, 8.328, 12.613], ["Si", 2.776, 3.455, 12.614], ["Si", 5.438, 8.35, 12.616], ["Si", 3.371, 5.9, 12.624], ["Ti", 8.224, 8.362, 12.636], ["Si", 0.695, 5.933, 12.64], ["Si", 0.718, 1.042, 12.643], ["Ti", 8.236, 3.492, 12.646], ["Ti", 6.155, 5.919, 12.653], ["Ti", 6.178, 1.016, 12.656], ["Si", 5.433, 3.467, 12.666], ["Ti", 2.058, 9.622, 14.693], ["Ti", 4.11, 7.181, 14.697], ["Ti", 4.097, 2.287, 14.697], ["Ti", 2.039, 4.738, 14.701], ["Si", 4.837, 9.621, 14.711], ["Si", 1.329, 7.186, 14.714], ["Si", 1.319, 2.296, 14.719], ["Si", 6.893, 7.199, 14.721], ["Si", 4.819, 4.734, 14.726], ["Si", 7.519, 9.631, 14.726], ["Si", 7.498, 4.747, 14.728], ["Si", 6.885, 2.305, 14.734]], "upper_crystal": {"fills_the_heights_above_A": 15.754, "vectors_A": [[0.0062, 4.8824, 0.0], [-8.2465, 0.0, 0.0], [4.1222, -1.1683, 2.0842]], "atoms_A": [["Ti", -2.067, 13.34, 16.797], ["Ti", -0.01, 10.899, 16.796], ["Si", 3.39, 8.457, 16.797], ["Si", 0.709, 8.457, 16.796], ["Si", 2.774, 10.899, 16.796], ["Si", -2.792, 10.899, 16.796]]}}, "run_times": ["search for the boundary's low forms, on the learned potentials PET-MAD-XS and PET-MAD, 5 runs: 5,443 to 5,476 s each on 32 vCPUs (AMD EPYC, Intel Xeon).", "anneals by molecular dynamics, and relaxations with a learned potential, and not DFT (180 atoms): 655 s on one shared H100.", "r²SCAN relaxation of a form of the boundary, in our DFT code, 8 runs (180 atoms): 10 to 21 s each on one H100.", "r²SCAN relaxation of the guest in the perfect crystal, in our DFT code (144 atoms): 14 s on one H100.", "r²SCAN single point of the perfect supercell, in our DFT code (144 atoms): 38 s on 16 vCPUs (AMD EPYC).", "r²SCAN single point of the guest in the perfect crystal, in our DFT code (144 atoms): 55 s on one H100.", "r²SCAN single point of the perfect supercell, in our DFT code (144 atoms): 354 s on 32 vCPUs (AMD EPYC).", "PBEsol relaxation of the bulk, in our DFT code (6 atoms): 30 s on 16 vCPUs (AMD EPYC).", "PBEsol single point of the guest in the perfect crystal, in our DFT code (144 atoms): 31 s on one H100.", "PBEsol single point of the perfect supercell, in our DFT code (144 atoms): 306 s on 32 vCPUs (Intel Xeon).", "RPBE relaxation of the bulk, in our DFT code (6 atoms): 29 s on 16 vCPUs (AMD EPYC).", "RPBE single point of the guest in the perfect crystal, in our DFT code (144 atoms): 34 s on one H100.", "RPBE single point of the perfect supercell, in our DFT code (144 atoms): 23 s on one H100.", "r²SCAN single point of the bicrystal with its guests, in our DFT code (180 atoms): 45 s on one H100.", "r²SCAN single points of the grains' perfect crystals, in our DFT code (6 atoms): 16 s on one H200.", "PBEsol single point of the bicrystal with its guests, in our DFT code (180 atoms): 21 s on one H100.", "PBEsol single points of the grains' perfect crystals, in our DFT code (6 atoms): 14 s on one H200.", "RPBE single point of the bicrystal with its guests, in our DFT code (180 atoms): 26 s on one H100.", "RPBE single points of the grains' perfect crystals, in our DFT code (6 atoms): 15 s on one H200.", "r²SCAN single point of the bicrystal, in our DFT code (180 atoms): 30 s on one H200.", "PBEsol single point of the bicrystal, in our DFT code (180 atoms): 22 s on one H200.", "RPBE single point of the bicrystal, in our DFT code (180 atoms): 23 s on one H200.", "r²SCAN transmission in our DFT code, 2 runs (258 atoms): 66 s each on one H100.", "PBEsol transmission in our DFT code, 2 runs (258 atoms): 63 to 71 s each on one H100.", "LAK transmission in our DFT code, 2 runs (258 atoms): 108 to 111 s each on one H100."]}